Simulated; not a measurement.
{"formula": "Sc2PtAl3", "space_group": "P6_3/mmc", "property": "optical response and colour of a metal", "method": {"name": "r²SCAN", "program": "dft", "known_error": "In our tests on 21 metals, its reflectance near 633 nm missed the measured one by 4 percentage points in the median, but by 19 to 28 in copper, TiN and AuAl₂, and in an earlier test by 38 in VN."}, "notes": ["The spectrum is that of independent particles, without local fields or spin–orbit coupling. The free electrons' damping isn't calculated, but taken as 0.1 eV. The transitions between bands are smeared by 0.1 eV, and their lifetimes, which would smooth peaks and dips, are left out.", "A reflectance is a flat surface's at normal incidence, and the colour is that of its mirror reflection in daylight. They and ε are means over polarisations. The film is free-standing and has that mean ε, and the sunlight is AM1.5G. The sphere is far smaller than the wavelength, and a value for a range is a mean over photon energy.", "These are the figures of the magnetic order that is given, and can change much with that order. The plasma energy and colour can be far off if the moments are false.", "The lowest plasmon is taken as the first energy at which ε₁ rises through zero with an ε₂ under 2, or under 5 if that zero is sharp. The strongest peak of energy loss can lie far higher. Over 8 eV ε₁ often grazes zero, so the plasmon can be many eV wide, and another zero could have counted. Its energy hasn't been tested against measurement."], "caution": "The crystal's structure or ground state is in some doubt; see the notes after the results.", "values": {"unscreened_plasma_energy_of_free_electrons_eV": 2.78, "least_unscreened_plasma_energy_over_polarisations_eV": 2.23, "polarisation_of_plasmon_and_onset": "along c", "lowest_plasmon_eV": 16.64, "interband_onset_eV": null, "reflectance_percent": {"450 nm": 48, "550 nm": 52, "633 nm": 54, "650 nm": 54}, "permittivity_at_633_nm": {"ε1": 0.12, "ε2": 21}, "interband_ε2": {"0.5 eV": 55, "0.75 eV": 47, "1 eV": 28, "1.25 eV": 24, "1.5 eV": 25, "2 eV": 20, "3 eV": 11, "5 eV": 12}, "colour_CIELAB": {"L*": 77, "a*": 0, "b*": 4, "C*": 4}, "sunlight_absorbed_by_an_opaque_piece_percent": 45, "daylight_through_a_10_nm_film_percent": 25, "width_of_hyperbolic_range_eV": 0.0, "absorption_of_a_small_sphere_in_water_um2_per_um3": {"400 to 700 nm": 17, "700 to 1350 nm": 5.3}, "mean_interband_ε2_from_800_to_2500_nm": 35}, "structure": {"cell": {"a": 5.326, "c": 8.437}, "sites": [["Sc", "4f", "1/3", "2/3", 0.0634], ["Pt", "2a", 0, 0, 0], ["Al", "6h", 0.8314, 0.6628, 0.25]], "relaxed_in": "r²SCAN", "starting_structure": "a calculated one from the Open Quantum Materials Database"}, "ground_state": {"method": "r²SCAN", "program": "dft", "energy_above_hull_meV_per_atom": 0, "magnetic_order": "ferromagnetic"}, "notes_on_the_results": {"notes": ["The free electrons' plasma energy is 2.78 eV (2.2 across c and 3.6 along c). The plasmon is given for light polarised along c, where the crystal conducts best. That polarisation's ε₁ first rises through zero at 1.19 eV, but with an ε₂ of 20 that is too damped to count as a plasmon. The lowest zero that is sharp, or has little loss, is the plasmon at 16.64 eV.", "Up to 8 eV, the mean ε₂ of the transitions between bands has a local peak of 12 at 4.9 eV. For light polarised along c, the ε₂ of the transitions between bands is already over 1 at 0.3 eV, the lowest energy that is looked at, so no onset is given. A clear window, in which it stays under 1 just above the plasmon, is looked for only where the plasmon lies under 5 eV.", "At 633 nm, by axis, ε is 1.4 + 20i across c and −2.4 + 22i along c. Depending on the polarisation, it reflects 53% across c and 57% along c, a contrast of 5 points by the unrounded values.", "The absorption of a small sphere of it in water has no strong, clear peak between 0.5 and 5 eV, but rises to 41 μm² per μm³ by 5 eV. The sphere's plasmon needs ε₁ near −3.5 and a small ε₂.", "From 0.33 eV to 1.18 eV, ε₁ is negative for one polarisation and positive for another, and that is the widest of several such stretches. But to count as hyperbolic it has to be larger in size than ε₂ in both, and no such range is 0.05 eV wide. Within that stretch it comes nearest at 0.45 eV, where ε is 22 + 53i across c and −31 + 77i along c.", "The remaining notes are on the crystal's structure and ground state.", "DFT often gives a metal weak moments that the real one lacks, so this one's may not be real."]}, "run_times": {"this_property": ["r²SCAN single point with independent-particle optics (12 atoms, 864 k-points, 144 bands, k·p interpolation between the k-points, spin-polarised): 74 s on 16 vCPUs (AMD EPYC)."]}}